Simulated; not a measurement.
{"formula": "CoRhSe4", "space_group": "P2/m", "property": "one free layer's structure and bands, and the energy to peel it off the crystal", "method": {"name": "r²SCAN+rVV10", "program": "dft", "known_error": "In our tests its exfoliation energies lay within the wide scatter of measurements for three crystals and 35% under the one measurement for a fourth, and of gapless layers only graphene has been compared, whose work function it put 0.3 eV too low."}, "notes": ["Energies are for each Å² that the layer has in the crystal.", "The layer's values leave out spin–orbit coupling.", "The shortest contact between the crystal's layers is Se–Se.", "The layer was relaxed with about 14 Å of vacuum between its images, keeping its symmetry, and wasn't tested for distortions or unstable vibrations. Its cell is converged to about 0.3% by its stress, with any steps made between relaxations in fixed cells.", "The space group and the ground state are the bulk crystal's, as are the sizes of the errors in the later notes, though their warnings about the method hold for the layer too."], "structure": {"free_layer": {"layer_group_in_its_standard_setting": "p2/m11", "cell": {"a": 3.406, "b": 5.906, "gamma": 90.0}, "columns": ["element", "x", "y", "height_Å"], "atoms": [["Co", 0.0, 0.0, 0.0], ["Rh", 0.5, 0.5, 0.0], ["Se", 0.0, 0.3188, -1.43], ["Se", 0.5, 0.8474, -1.379], ["Se", 0.5, 0.1526, 1.379], ["Se", 0.0, 0.6812, 1.43]], "relaxed_in": "r²SCAN+rVV10"}, "bulk_crystal": {"cell": {"a": 5.082, "b": 3.536, "c": 6.183, "beta": 90.04}, "sites": [["Co", "1a", 0, 0, 0], ["Rh", "1f", 0, 0.5, 0.5], ["Se", "2m", 0.2577, 0, 0.3194], ["Se", "2n", 0.2454, 0.5, 0.844]], "relaxed_in": "r²SCAN+rVV10", "starting_structure": "a calculated one from the Alexandria database"}}, "values": {"exfoliation_energy_meV_per_Å2": 41.9, "exfoliation_energy_meV_per_atom": 153, "exfoliation_energy_without_relaxing_the_layer_meV_per_Å2": 51.2, "layer_band_gap_eV": 0.0, "layer_states_at_fermi_level_per_eV_per_atom": 0.8, "layer_work_function_eV": 5.71, "layer_magnetic_order": "none", "layer_thickness_between_outermost_nuclei_Å": 2.86, "layer_strain_when_freed_percent": {"least": -4.5, "greatest": -3.7}, "layer_spacing_in_the_crystal_Å": 5.08, "shortest_contact_between_layers_Å": 3.23}, "ground_state": {"method": "r²SCAN+rVV10", "program": "dft", "energy_above_hull_meV_per_atom": 74, "magnetic_order": "none"}, "notes_on_the_results": {"notes": ["The remaining notes are on the crystal's structure and ground state.", "Another structure of this formula, one built by analogy with a form of CoRhS₄, in space group P2_1/c, lies 74 meV per atom below the crystal."]}, "run_times": {"this_property": ["r²SCAN+rVV10 single point, 13 runs (6 atoms): from 13 s (1,872 k-points) to 51 s (144 k-points, spin-polarised, cell with vacuum) on 16 vCPUs (AMD EPYC), summing to 5.4 min.", "r²SCAN+rVV10 single point, 2 runs (6 atoms, cell with vacuum): 22 s (144 k-points) and 24 s (160 k-points) on 4 vCPUs (AMD EPYC).", "r²SCAN+rVV10 relaxation in a fixed cell, 6 runs (6 atoms, 144 k-points, cell with vacuum): from 11 s (4 steps) to 16 s (5 steps) on 16 vCPUs (AMD EPYC), summing to 81 s.", "r²SCAN+rVV10 single point with band energies (6 atoms, 160 k-points, bands at 211 k-points, cell with vacuum): 9 s on 16 vCPUs (AMD EPYC).", "Together these used 1.9 vCPU-hours."]}}